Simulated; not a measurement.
{"formula": "AgPdSe2", "space_group": "R3m", "property": "plasma frequency and Fermi velocity", "method": {"name": "r²SCAN", "program": "The DFT code and BoltzTraP2 26.3.1", "known_error": "In our tests on 28 metals, its plasma frequencies missed the measured ones by 13% in the median and were mostly too high, most of all in the magnets Fe and FeSn, at 1.7 and 2.6 times the measured."}, "notes": ["BoltzTraP2 interpolated the bands from 290 irreducible k-points. The sums over the Fermi surface are at 300 K, without spin–orbit coupling. The plasma frequency is Drude's, unscreened. All electrons are taken to have one mean free path λ, which isn't calculated. Correlations that make electrons heavier are left out."], "structure": {"cell": {"a": 3.815, "c": 20.57}, "sites": [["Ag", "3a", 0, 0, 0], ["Pd", "3a", 0, 0, 0.1494], ["Se", "3a", 0, 0, 0.4145], ["Se", "3a", 0, 0, 0.8776]], "relaxed_in": "r²SCAN", "starting_structure": "a calculated one from the Alexandria database"}, "values": {"plasma_frequency_eV": 3.91, "rms_fermi_velocity_1e5_m_per_s": 4.35, "resistivity_times_mean_free_path_1e-16_ohm_m2": 15.4, "lowest_plasma_frequency_eV": 3.79, "highest_plasma_frequency_eV": 4.13, "resistivity_times_mean_free_path_along_best_axis_1e-16_ohm_m2": 13.7, "resistivity_times_mean_free_path_along_worst_axis_1e-16_ohm_m2": 16.4}, "ground_state": {"method": "r²SCAN", "program": "dft", "energy_above_hull_meV_per_atom": 98, "magnetic_order": "none"}, "notes_on_the_results": {"notes": ["The plasma frequency is 3.79 eV in the ab plane and 4.13 along c, with a root mean square of 3.91. On their own k-mesh, these sums have 0.67 states per eV and atom at the Fermi level.", "The resistivity times λ is 16.4 × 10⁻¹⁶ Ω m² in the ab plane and 13.7 along c, with a harmonic mean of 15.4."]}, "run_times": {"this_property": ["r²SCAN single point with band energies, 3 runs (4 atoms, 500 k-points): from 23 s (bands at 98 k-points) to 42 s (bands at 320 k-points) on 4 vCPUs (Intel Xeon), summing to 94 s.", "BoltzTraP2, band interpolation and Boltzmann transport, 2 runs (4 atoms, 2 bands): 4 s (98 irreducible k-points) and 4 s (290 irreducible k-points) on 4 vCPUs (AMD EPYC).", "Together these used 6.8 vCPU-minutes."]}}